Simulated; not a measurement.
{"formula": "CePt4P2", "space_group": "Pnma", "property": "magnetic ground state among collinear orders", "method": {"name": "r²SCAN", "program": "dft", "known_error": "On compounds of Ce, Yb and the actinides in our tests, it told rightly whether a magnet has a net moment or is an antiferromagnet in 29 of 41, and gave moments to 30 of 43 that have no magnetic order. Its competing phases and elements may have used any of our builds. Put on one zero, their energies agreed within 0.13 meV per atom in nine of ten, but about one magnetic run in fifty ended in another state."}, "notes": ["The moments are spins alone, and a site's is that within a sphere whose radius is about 0.4 of its atom's shortest bond.", "The values with spin–orbit coupling rest on a further run, with no atom moved and the spins started along c. All the others leave it out. A small change in Ce's spin doesn't show that the coupling matters little.", "r²SCAN leaves the 4f electron of trivalent Ce at the Fermi level, which can make an insulator a metal. A partly filled 4f shell has several states in r²SCAN, and a calculation can end in one that is up to 0.1 eV per atom above the lowest.", "r²SCAN can give a metal moments that are too large, or that the real one lacks, and can choose the wrong order.", "The moment on Ce is the spin alone, without the orbital moment, which opposes the spin and is usually larger."], "caution": "Some of these results are doubtful; see the notes after them.", "structure": {"cell": {"a": 7.344, "b": 4.17, "c": 15.636}, "sites": [["Ce", "4c", 0.1532, 0.25, 0.1804], ["Pt", "4c", 0.015, 0.25, 0.6816], ["Pt", "4c", 0.0248, 0.25, 0.9416], ["Pt", "4c", 0.2455, 0.25, 0.374], ["Pt", "4c", 0.3719, 0.25, -0.0033], ["P", "4c", 0.1852, 0.25, 0.8072], ["P", "4c", 0.2071, 0.25, 0.5558]], "relaxed_in": "r²SCAN", "starting_structure": "a measured one from the Crystallography Open Database"}, "values": {"magnetic_order": "antiferromagnetic", "kind_of_order_is_decided_in_this_method": false, "net_moment_μB_per_formula_unit": 0.0, "site_moments_μB": {"Ce": [0.87, -0.87]}, "with_spin_orbit": {"sizes_of_spin_moments_μB": {"Ce": 0.84}}, "without_it_on_the_same_k_points": {"sizes_of_spin_moments_μB": {"Ce": 0.88}}, "list_of_orders": [{"order": "the ground state's order (spins opposed in none of the Ce–Ce pairs at 4.17 Å, all at 4.27 Å and all at 6.42 Å)", "energy_meV_per_magnetic_atom": -2.4}, {"order": "spins opposed in none of the Ce–Ce pairs at 4.17 Å, all at 4.27 Å and none at 6.42 Å", "energy_meV_per_magnetic_atom": -2.1}, {"order": "spins opposed in none of the Ce–Ce pairs at 4.17 Å, half at 4.27 Å and all at 6.42 Å", "energy_meV_per_magnetic_atom": -2.0}, {"order": "spins opposed in none of the Ce–Ce pairs at 4.17 Å, half at 4.27 Å and none at 6.42 Å", "energy_meV_per_magnetic_atom": -1.7}, {"order": "spins opposed in all of the Ce–Ce pairs at 4.17 Å, none at 4.27 Å and half at 6.42 Å", "energy_meV_per_magnetic_atom": -1.0}, {"order": "parallel spins", "energy_meV_per_magnetic_atom": 0}]}, "ground_state": {"method": "r²SCAN", "program": "dft", "energy_above_hull_meV_per_atom": 15}, "notes_on_the_results": {"notes": ["By their coarse meshes of k-points, the list's energies can be several meV off.", "The magnetic order is undecided, since the lowest states are too close to rank with confidence. One of them has a net moment of 0.4 μB per formula unit, and the values are for another. Spins are parallel out to 4.17 Å, and opposed in all of the Ce–Ce pairs at 4.27 Å and in all at 5.97 Å. The spins form alternating (001) layers, 2.2 to 5.6 Å apart.", "This is the lowest state found from 11 collinear starts. The list's distances and energies, per Ce, are from rougher runs with fewer k-points, on the structure relaxed from parallel spins. With the full k-points, and relaxed only where that promised a gain, this state lies 1.8 meV per Ce below parallel spins. Relaxing this order promised next to no gain, so its structure is the one to which the parallel start relaxed. The list leaves out further states, from −1.4 up."]}}